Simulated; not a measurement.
{"material": "Al₀.₇₅Ga₀.₂₅N/In₀.₀₆₂₅Al₀.₁₈₇₅Ga₀.₇₅N on GaN(0001)", "family": "junctions of wurtzite nitrides and oxides", "design": {"substrate": "GaN", "face": "0001", "first": "Al0.75Ga0.25N", "second": "In0.0625Al0.1875Ga0.75N"}, "junction": "Al₀.₇₅Ga₀.₂₅N/In₀.₀₆₂₅Al₀.₁₈₇₅Ga₀.₇₅N on GaN(0001)", "substrate": "GaN", "face": "0001", "method": "VASP. Each layer is strained to the substrate's lattice and relaxed in r²SCAN+rVV10. Its band edges are HSE06's, plus the shift that spin–orbit coupling gives the valence edge in r²SCAN. A superlattice of the two, relaxed in r²SCAN, lines them up. An alloy's conduction edge is the centre of its lowest unfolded valley.", "check_against_measurements": {"summary": "Against ten measured wurtzite junctions, all with GaN or ZnO as one side, changes in the barrier for holes were worse than predicting none. That comes from ScAlN on GaN, which missed a second-hand value (Jin et al., 2020, as quoted by Lonergan et al., 2026) by 0.79 eV. Our DFT code gives the same barrier within 0.01, and the cause is unchecked. Scandium was left out of these rules after that was seen. The other nine missed by 0.07 on average, where their measured barriers average only 0.11 and none is over 0.25, so they miss the bar too. Of four barriers for electrons, two came out at about half the measured value, and one at over twice it. Larger barriers are unchecked, and the gaps weren't scored.", "properties": {"barrier for electrons": {"bar": "missed, with only four measured junctions against the six needed, which were 0.18 eV off on barriers that average 0.33", "least_change_taken_as_resolved": "0.35 eV"}, "barrier for holes": {"bar": "missed, with an error in a change of 0.25 eV, or 0.09 without one junction with scandium, where predicting no change has 0.17 and the bar is half of that", "least_change_taken_as_resolved": "0.35 eV"}}, "failed": {"barrier for holes, counting one junction with scandium, which was then left out of the family": "an error in a change of 0.25 eV, against a bar of 0.09 and 0.17 for predicting no change"}}, "limits": "The atoms are at rest and the interfaces abrupt. Each layer is taken as coherent and uniform, whether or not it could be grown so. This method's gaps are mostly too small, by up to about 0.3 eV in cubic III–V compounds, 0.5 in cubic II–VI ones and 0.9 in ZnO, so it can close a narrow gap that is really open. On this polar face the layers' polarisation gives them fields. The barriers are the steps at the interfaces, without those. An alloy's small cell can split its top valence bands without any strain, which lifts its valence edge. The small cell also mixes the valleys, so the conduction edge can lie 0.3 eV above the cell's lowest level, and is then uncertain by about 0.1. The line-up is the mean over two cuts of the alloy's cell, of which the first is shown.", "definition": "A barrier is the step in energy that a carrier meets in passing from the first layer into the second, as the mean of the superlattice's two interfaces. For electrons it is the second layer's conduction edge less the first's, and for holes the first layer's valence edge less the second's.", "barriers_eV": {"HSE06": {"electrons": -0.878, "holes": -0.357}, "HSE06 with spin–orbit coupling": {"electrons": -0.878, "holes": -0.352}}, "alignment_as_calculated": "of type I, with both carriers in the second layer", "fields_along_0001_in_the_superlattices_layers_MV_per_cm": [3.5, -3.7], "first_layer": {"material": "Al0.75Ga0.25N", "cell": "one special quasirandom structure of 32 atoms", "unstrained_a_by_Vegards_law_A": 3.122, "mean_strain_in_plane_percent": 1.92, "strain_along_growth_axis_percent": -0.91, "mean_tensile_stress_in_plane_GPa": 8.8, "mean_bond_lengths_A": {"Al–N": 1.91, "Ga–N": 1.961}, "band_gap_eV": {"HSE06": 4.545, "HSE06 with spin–orbit coupling": 4.544}, "HSE06_valleys_above_conduction_edge_eV": {"Γ": [0.0], "U": [1.35, 1.35, 1.35], "K": [1.8], "M": [1.9, 1.92, 1.9]}, "r2SCAN_splitting_of_top_two_valence_bands_by_strain_and_the_cells_low_symmetry_eV": 0.31, "structure_before_relaxing": {"cell_A": [[6.364, 0.0, 0.0], [-3.182, 5.511, 0.0], [0.0, 0.0, 9.932]], "symbols": ["Al", "N", "Al", "N", "Al", "N", "Ga", "N", "Al", "N", "Ga", "N", "Al", "N", "Al", "N", "Al", "N", "Al", "N", "Al", "N", "Ga", "N", "Al", "N", "Al", "N", "Ga", "N", "Al", "N"], "positions_A": [[0.0, 1.837, 1.241], [0.0, 1.837, 3.104], [1.591, 0.919, 3.724], [1.591, 0.919, 0.621], [0.0, 1.837, 6.207], [0.0, 1.837, 8.07], [1.591, 0.919, 8.69], [1.591, 0.919, 5.587], [-1.591, 4.593, 1.241], [-1.591, 4.593, 3.104], [0.0, 3.674, 3.724], [0.0, 3.674, 0.621], [-1.591, 4.593, 6.207], [-1.591, 4.593, 8.07], [0.0, 3.674, 8.69], [0.0, 3.674, 5.587], [3.182, 1.837, 1.241], [3.182, 1.837, 3.104], [4.773, 0.919, 3.724], [4.773, 0.919, 0.621], [3.182, 1.837, 6.207], [3.182, 1.837, 8.07], [4.773, 0.919, 8.69], [4.773, 0.919, 5.587], [1.591, 4.593, 1.241], [1.591, 4.593, 3.104], [3.182, 3.674, 3.724], [3.182, 3.674, 0.621], [1.591, 4.593, 6.207], [1.591, 4.593, 8.07], [3.182, 3.674, 8.69], [3.182, 3.674, 5.587]]}, "structure_after_relaxing": {"cell_A": [[6.364, 0.0, 0.0], [-3.182, 5.511, 0.0], [0.0, 0.0, 9.955]], "symbols": ["Al", "N", "Al", "N", "Al", "N", "Ga", "N", "Al", "N", "Ga", "N", "Al", "N", "Al", "N", "Al", "N", "Al", "N", "Al", "N", "Ga", "N", "Al", "N", "Al", "N", "Ga", "N", "Al", "N"], "positions_A": [[0.001, 1.839, 1.231], [0.003, 1.797, 3.124], [1.591, 0.916, 3.706], [1.594, 0.921, 0.696], [0.0, 1.833, 6.184], [-0.001, 1.875, 8.082], [1.593, 0.921, 8.687], [1.591, 0.914, 5.62], [-1.593, 4.59, 1.22], [-1.627, 4.614, 3.115], [-0.002, 3.675, 3.7], [-0.003, 3.672, 0.652], [-1.596, 4.593, 6.197], [-1.594, 4.553, 8.104], [-0.006, 3.672, 8.695], [-0.035, 3.657, 5.651], [3.18, 1.842, 1.242], [3.179, 1.838, 3.145], [4.773, 0.919, 3.694], [4.77, 0.923, 0.706], [3.183, 1.839, 6.17], [3.182, 1.88, 8.071], [4.77, 0.928, 8.699], [4.774, 0.955, 5.598], [1.593, 4.588, 1.216], [1.626, 4.609, 3.118], [3.184, 3.674, 3.698], [3.185, 3.668, 0.65], [1.598, 4.593, 6.197], [1.593, 4.555, 8.16], [3.187, 3.671, 8.699], [3.219, 3.657, 5.595]]}}, "second_layer": {"material": "In0.0625Al0.1875Ga0.75N", "cell": "one special quasirandom structure of 32 atoms", "unstrained_a_by_Vegards_law_A": 3.189, "mean_strain_in_plane_percent": -0.22, "strain_along_growth_axis_percent": 0.2, "mean_tensile_stress_in_plane_GPa": -0.9, "mean_bond_lengths_A": {"Al–N": 1.898, "Ga–N": 1.949, "In–N": 2.091}, "band_gap_eV": {"HSE06": 3.309, "HSE06 with spin–orbit coupling": 3.314}, "HSE06_valleys_above_conduction_edge_eV": {"Γ": [0.0], "U": [2.06, 2.03, 2.05], "K": [2.84], "M": [2.95, 2.95, 2.98]}, "r2SCAN_splitting_of_top_two_valence_bands_by_strain_and_the_cells_low_symmetry_eV": 0.058, "structure_before_relaxing": {"cell_A": [[6.364, 0.0, 0.0], [-3.182, 5.511, 0.0], [0.0, 0.0, 10.364]], "symbols": ["In", "N", "Ga", "N", "Ga", "N", "Ga", "N", "Ga", "N", "Ga", "N", "Al", "N", "Ga", "N", "Al", "N", "Ga", "N", "Ga", "N", "Ga", "N", "Ga", "N", "Al", "N", "Ga", "N", "Ga", "N"], "positions_A": [[0.0, 1.837, 1.295], [0.0, 1.837, 3.239], [1.591, 0.919, 3.886], [1.591, 0.919, 0.648], [0.0, 1.837, 6.477], [0.0, 1.837, 8.42], [1.591, 0.919, 9.068], [1.591, 0.919, 5.83], [-1.591, 4.593, 1.295], [-1.591, 4.593, 3.239], [0.0, 3.674, 3.886], [0.0, 3.674, 0.648], [-1.591, 4.593, 6.477], [-1.591, 4.593, 8.42], [0.0, 3.674, 9.068], [0.0, 3.674, 5.83], [3.182, 1.837, 1.295], [3.182, 1.837, 3.239], [4.773, 0.919, 3.886], [4.773, 0.919, 0.648], [3.182, 1.837, 6.477], [3.182, 1.837, 8.42], [4.773, 0.919, 9.068], [4.773, 0.919, 5.83], [1.591, 4.593, 1.295], [1.591, 4.593, 3.239], [3.182, 3.674, 3.886], [3.182, 3.674, 0.648], [1.591, 4.593, 6.477], [1.591, 4.593, 8.42], [3.182, 3.674, 9.068], [3.182, 3.674, 5.83]]}, "structure_after_relaxing": {"cell_A": [[6.364, 0.0, 0.0], [-3.182, 5.511, 0.0], [0.0, 0.0, 10.371]], "symbols": ["In", "N", "Ga", "N", "Ga", "N", "Ga", "N", "Ga", "N", "Ga", "N", "Al", "N", "Ga", "N", "Al", "N", "Ga", "N", "Ga", "N", "Ga", "N", "Ga", "N", "Al", "N", "Ga", "N", "Ga", "N"], "positions_A": [[0.004, 1.839, 1.306], [0.004, 1.841, 3.417], [1.613, 0.911, 3.927], [1.722, 0.882, 0.611], [0.001, 1.834, 6.477], [-0.002, 1.832, 8.444], [1.608, 0.901, 9.039], [1.602, 0.875, 5.877], [-1.586, 4.598, 1.294], [-1.622, 4.576, 3.261], [-0.002, 3.697, 3.938], [-0.003, 3.79, 0.584], [-1.604, 4.587, 6.465], [-1.61, 4.585, 8.357], [-0.008, 3.696, 9.023], [-0.033, 3.703, 5.888], [3.18, 1.828, 1.288], [3.179, 1.876, 3.209], [4.751, 0.914, 3.913], [4.644, 0.885, 0.623], [3.182, 1.852, 6.471], [3.181, 1.849, 8.409], [4.753, 0.909, 9.053], [4.763, 0.914, 5.855], [1.585, 4.596, 1.292], [1.622, 4.573, 3.267], [3.185, 3.67, 3.87], [3.184, 3.633, 0.672], [1.608, 4.585, 6.47], [1.606, 4.587, 8.414], [3.187, 3.672, 9.076], [3.22, 3.692, 5.779]]}}, "superlattice_before_relaxing": {"cell_A": [[6.364, 0.0, 0.0], [-3.182, 5.511, 0.0], [0.0, 0.0, 30.489]], "symbols": ["Al", "N", "Al", "N", "Al", "N", "Ga", "N", "Al", "N", "Ga", "N", "Al", "N", "Al", "N", "Al", "N", "Al", "N", "Al", "N", "Ga", "N", "Al", "N", "Al", "N", "Ga", "N", "Al", "N", "Al", "N", "Al", "N", "Al", "N", "Ga", "N", "Al", "N", "Al", "N", "Al", "N", "Al", "N", "In", "N", "Ga", "N", "Ga", "N", "Ga", "N", "Ga", "N", "Ga", "N", "Al", "N", "Ga", "N", "Al", "N", "Ga", "N", "Ga", "N", "Ga", "N", "Ga", "N", "Al", "N", "Ga", "N", "Ga", "N", "In", "N", "Ga", "N", "Ga", "N", "Ga", "N", "Al", "N", "Ga", "N", "Ga", "N", "Al", "N"], "positions_A": [[0.001, 1.839, 1.231], [0.003, 1.797, 3.124], [1.591, 0.916, 3.706], [1.594, 0.921, 0.696], [0.0, 1.833, 6.184], [-0.001, 1.875, 8.082], [1.593, 0.921, 8.687], [1.591, 0.914, 5.62], [-1.593, 4.59, 1.22], [-1.627, 4.614, 3.115], [-0.002, 3.675, 3.7], [-0.003, 3.672, 0.652], [-1.596, 4.593, 6.197], [-1.594, 4.553, 8.104], [-0.006, 3.672, 8.695], [-0.035, 3.657, 5.651], [3.18, 1.842, 1.242], [3.179, 1.838, 3.145], [4.773, 0.919, 3.694], [4.77, 0.923, 0.706], [3.183, 1.839, 6.17], [3.182, 1.88, 8.071], [4.77, 0.928, 8.699], [4.774, 0.955, 5.598], [1.593, 4.588, 1.216], [1.626, 4.609, 3.118], [3.184, 3.674, 3.698], [3.185, 3.668, 0.65], [1.598, 4.593, 6.197], [1.593, 4.555, 8.16], [3.187, 3.671, 8.699], [3.219, 3.657, 5.595], [0.001, 1.839, 11.186], [0.003, 1.797, 13.079], [1.591, 0.916, 13.661], [1.594, 0.921, 10.651], [-1.593, 4.59, 11.175], [-1.627, 4.614, 13.07], [-0.002, 3.675, 13.655], [-0.003, 3.672, 10.607], [3.18, 1.842, 11.197], [3.179, 1.838, 13.1], [4.773, 0.919, 13.649], [4.77, 0.923, 10.661], [1.593, 4.588, 11.17], [1.626, 4.609, 13.072], [3.184, 3.674, 13.653], [3.185, 3.668, 10.605], [0.004, 1.839, 16.238], [0.004, 1.841, 18.349], [1.613, 0.911, 18.859], [1.722, 0.882, 15.543], [0.001, 1.834, 21.409], [-0.002, 1.832, 23.376], [1.608, 0.901, 23.971], [1.602, 0.875, 20.809], [-1.586, 4.598, 16.226], [-1.622, 4.576, 18.193], [-0.002, 3.697, 18.87], [-0.003, 3.79, 15.516], [-1.604, 4.587, 21.397], [-1.61, 4.585, 23.289], [-0.008, 3.696, 23.955], [-0.033, 3.703, 20.82], [3.18, 1.828, 16.22], [3.179, 1.876, 18.142], [4.751, 0.914, 18.845], [4.644, 0.885, 15.555], [3.182, 1.852, 21.403], [3.181, 1.849, 23.341], [4.753, 0.909, 23.985], [4.763, 0.914, 20.787], [1.585, 4.596, 16.224], [1.622, 4.573, 18.199], [3.185, 3.67, 18.802], [3.184, 3.633, 15.605], [1.608, 4.585, 21.402], [1.606, 4.587, 23.346], [3.187, 3.672, 24.008], [3.22, 3.692, 20.711], [0.004, 1.839, 26.609], [0.004, 1.841, 28.72], [1.613, 0.911, 29.23], [1.722, 0.882, 25.914], [-1.586, 4.598, 26.597], [-1.622, 4.576, 28.564], [-0.002, 3.697, 29.241], [-0.003, 3.79, 25.887], [3.18, 1.828, 26.591], [3.179, 1.876, 28.513], [4.751, 0.914, 29.216], [4.644, 0.885, 25.926], [1.585, 4.596, 26.596], [1.622, 4.573, 28.57], [3.185, 3.67, 29.174], [3.184, 3.633, 25.976]]}, "superlattice_after_relaxing": {"cell_A": [[6.364, 0.0, 0.0], [-3.182, 5.511, 0.0], [0.0, 0.0, 30.489]], "symbols": ["Al", "N", "Al", "N", "Al", "N", "Ga", "N", "Al", "N", "Ga", "N", "Al", "N", "Al", "N", "Al", "N", "Al", "N", "Al", "N", "Ga", "N", "Al", "N", "Al", "N", "Ga", "N", "Al", "N", "Al", "N", "Al", "N", "Al", "N", "Ga", "N", "Al", "N", "Al", "N", "Al", "N", "Al", "N", "In", "N", "Ga", "N", "Ga", "N", "Ga", "N", "Ga", "N", "Ga", "N", "Al", "N", "Ga", "N", "Al", "N", "Ga", "N", "Ga", "N", "Ga", "N", "Ga", "N", "Al", "N", "Ga", "N", "Ga", "N", "In", "N", "Ga", "N", "Ga", "N", "Ga", "N", "Al", "N", "Ga", "N", "Ga", "N", "Al", "N"], "positions_A": [[-0.001, 1.83, 1.212], [0.001, 1.792, 3.105], [1.588, 0.916, 3.702], [1.604, 0.914, 0.682], [0.0, 1.832, 6.184], [0.001, 1.876, 8.075], [1.592, 0.92, 8.695], [1.59, 0.914, 5.608], [-1.603, 4.591, 1.222], [-1.635, 4.612, 3.107], [-0.004, 3.671, 3.692], [-0.001, 3.684, 0.699], [-1.596, 4.593, 6.195], [-1.592, 4.553, 8.095], [-0.006, 3.67, 8.702], [-0.036, 3.655, 5.638], [3.179, 1.842, 1.237], [3.179, 1.84, 3.133], [4.773, 0.919, 3.695], [4.757, 0.914, 0.685], [3.181, 1.837, 6.174], [3.181, 1.876, 8.066], [4.772, 0.927, 8.704], [4.773, 0.956, 5.591], [1.6, 4.589, 1.226], [1.632, 4.609, 3.115], [3.184, 3.672, 3.705], [3.18, 3.667, 0.602], [1.595, 4.592, 6.2], [1.591, 4.553, 8.154], [3.188, 3.669, 8.694], [3.218, 3.655, 5.592], [0.001, 1.838, 11.207], [0.002, 1.795, 13.105], [1.614, 0.909, 13.654], [1.592, 0.921, 10.652], [-1.598, 4.586, 11.177], [-1.635, 4.607, 13.064], [0.002, 3.695, 13.653], [-0.003, 3.669, 10.608], [3.183, 1.847, 11.192], [3.183, 1.847, 13.079], [4.753, 0.908, 13.653], [4.773, 0.924, 10.657], [1.599, 4.586, 11.17], [1.638, 4.607, 13.06], [3.183, 3.67, 13.675], [3.186, 3.669, 10.587], [0.002, 1.824, 16.247], [0.005, 1.843, 18.363], [1.617, 0.915, 18.86], [1.724, 0.884, 15.536], [0.003, 1.838, 21.406], [-0.001, 1.834, 23.384], [1.608, 0.902, 23.969], [1.604, 0.878, 20.818], [-1.593, 4.603, 16.23], [-1.624, 4.582, 18.205], [-0.001, 3.702, 18.865], [0.002, 3.787, 15.579], [-1.602, 4.589, 21.396], [-1.609, 4.587, 23.296], [-0.008, 3.696, 23.955], [-0.032, 3.706, 20.825], [3.183, 1.829, 16.212], [3.182, 1.88, 18.147], [4.751, 0.919, 18.851], [4.643, 0.883, 15.538], [3.182, 1.855, 21.405], [3.181, 1.851, 23.349], [4.754, 0.91, 23.978], [4.764, 0.917, 20.8], [1.596, 4.602, 16.234], [1.628, 4.579, 18.215], [3.187, 3.673, 18.807], [3.183, 3.633, 15.59], [1.608, 4.586, 21.4], [1.606, 4.587, 23.352], [3.187, 3.675, 24.005], [3.221, 3.693, 20.721], [0.001, 1.837, 26.603], [-0.002, 1.838, 28.723], [1.615, 0.913, 29.216], [1.721, 0.881, 25.921], [-1.589, 4.598, 26.597], [-1.626, 4.574, 28.575], [-0.002, 3.695, 29.231], [-0.005, 3.791, 25.896], [3.18, 1.829, 26.584], [3.18, 1.877, 28.51], [4.745, 0.912, 29.215], [4.641, 0.884, 25.928], [1.585, 4.597, 26.591], [1.622, 4.574, 28.572], [3.18, 3.666, 29.172], [3.183, 3.634, 25.981]]}, "run_times": ["r²SCAN+rVV10 relaxation of a strained layer in VASP, 2 runs (32 atoms): 1,054 to 1,405 s each on 16 vCPUs (AMD EPYC).", "r²SCAN and HSE06 levels of a strained layer in VASP, 2 runs (32 atoms): 1,510 to 2,468 s each on 16 vCPUs (AMD EPYC).", "r²SCAN levels of a strained layer, without and with spin–orbit coupling, in VASP, 2 runs (32 atoms): 617 to 894 s each on 16 vCPUs (AMD EPYC).", "r²SCAN relaxation of the superlattice in VASP, 2 runs (96 atoms): 1,248 to 1,489 s each on 60 vCPUs (AMD EPYC, Intel Xeon)."]}